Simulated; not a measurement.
{"formula": "TlTm2CuS4", "space_group": "Cmcm", "property": "band gap", "method": {"name": "HSE06, without phonons or spin–orbit coupling, but for the values that name the coupling", "program": "our DFT code", "known_error": "In our tests on 80 compounds of Cu or Ag, HSE06 missed the measured gap by 0.35 eV on average, and was usually too narrow."}, "notes": ["Real 4f levels can lie within the gap, and absorb light below it.", "Coordinates of k are in the reciprocal axes of the conventional cell.", "The remaining notes are on the crystal's structure and ground state.", "Tm is calculated as trivalent, with its 4f electrons held in the core, so their moment and levels are left out. Its PAW file is pslibrary's, regenerated with an added f projector that was set by agreement with VASP.", "Tm's empty 4f level may really lie below the conduction band, and narrow the gap.", "The ground state's values with spin–orbit coupling are our DFT code's without it, plus the changes that VASP finds in r²SCAN, since our DFT code can't add it with our PAW files that hold 4f electrons in the core."], "structure": {"cell": {"a": 3.9, "b": 13.386, "c": 13.608}, "sites": [["Tl", "4c", 0, 0.1078, 0.25], ["Tm", "8f", 0, 0.3662, 0.0628], ["Cu", "4c", 0, 0.8325, 0.25], ["S", "4a", 0, 0, 0], ["S", "4c", 0, 0.4274, 0.25], ["S", "8f", 0, 0.2617, 0.6079]], "relaxed_in": "r²SCAN", "starting_structure": "a calculated one from the Alexandria database"}, "values": {"band_gap_eV": 1.74, "gap_type": "indirect", "valence_top_at": "Γ", "conduction_bottom_at": "zone-boundary point k = (0, 1, 0)", "least_direct_gap_eV": 2.18, "least_direct_gap_at": "Γ", "band_gap_with_spin_orbit_eV": 1.72, "least_direct_gap_with_spin_orbit_eV": 2.16}, "ground_state": {"method": "r²SCAN", "program": "our DFT code", "energy_above_hull_meV_per_atom": 0, "band_gap_eV": 1.14, "band_gap_with_spin_orbit_eV": 1.12, "magnetic_order_without_4f_moments": "none"}, "notes_on_the_results": {"notes": ["The gap with spin–orbit coupling is HSE06's, less the 0.02 eV that the coupling takes from the gap in VASP's r²SCAN on this structure. That is only an estimate. The least direct gap with it is estimated in the same way. The coupling can't be added in our DFT code, since our PAW files with 4f electrons in the core are only scalar-relativistic."]}, "run_times": {"this_property": ["Our DFT code, HSE06 single point with band energies (16 atoms, 40 k-points, bands at 2 k-points): 3.8 min on 16 vCPUs (Intel Xeon)."]}}